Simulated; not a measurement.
{"step": "SiBr4* → SiBr3* + Br*", "face": "ZrSi₂(021)", "about": "Part of a network of reactions for the thermal atomic layer deposition of ZrSi2 on itself. The slab was cut from the crystal at rev-vdW-DF2's lattice (a = 3.698, b = 14.789, c = 3.674 Å), and is 8.9 Å thick, with its lowest 56% of atoms held and Si outermost. In rev-vdW-DF2 it had the lowest surface energy, by only 2.8%, of 36 endings of 9 low-index faces that aren't polar, each in its smallest cell, at chemical potentials midway between those of the film's equilibria with its two neighbouring solids. In rev-vdW-DF2's tests of this slab with Cl, CO and an adatom, a finer k-mesh than the energies' moved an energy of adsorption by up to 0.02 eV (1.3%), a wider cell (where the site was the same) by 0.03 eV (2.3%), and more held layers by 0.10 eV (7.1%), where the percentages are of those energies' mean size. By rev-vdW-DF2's static energies this ending would take up more Si even at the film's Si-poor limit, so a lone fragment here binds to a face that would probably be partly covered.", "method": "Plane-wave PAW DFT in our DFT code. rev-vdW-DF2 made the structures and vibrations, from starts that learned potentials proposed, and r²SCAN+rVV10, optB88-vdW and RPBE are single points on those structures. optB88-vdW is close kin to rev-vdW-DF2, so their agreement shows little, and RPBE has no dispersion, so it binds large fragments too weakly. A star marks what is adsorbed. Each fragment is alone in its cell on a clean face, where a film that grows is crowded and rough. Energies are electronic, with no zero-point energy unless they say so. The slab is Zr18Si36, with its lowest 30 atoms held, in a cell of 0.92 nm² by 27.5 Å, with a dipole correction. Its k-mesh is 2×2 shifted for structures and 3×3 for energies, which are extrapolated from a Gaussian smearing of 0.2 eV. Each energy had a search for lower electronic states. rev-vdW-DF2's also tested for a magnet, and the other methods have spin only where it found one. Wavenumbers are with the slab held still, so by the reduced mass the stretch of a bond to one of its atoms is too low, by up to about half where that atom is much the lighter. Reactants and products are each at their lowest found, and apart, from runs that aren't among those timed here. For a metal complex that any cycle doses, a whole silane, H2, O2, O3 and N2O, that is only among the forms in which it lands from the gas. Free molecules and solids were relaxed in rev-vdW-DF2 too, in cells and meshes of their own, and each method has one cutoff for them and the slab. Atoms count as bonded within 1.22 times the sum of their covalent radii plus 0.1 Å, and hollows of different stacking aren't told apart.", "search": "The learned potential PET-MAD began 18 scans and 40 guesses with the bonds half made, and refined the lowest, which it also tried at 24 other places. Another learned potential climbed from 32 copies of the lowest tops. DFT tried 4 of the lowest paths, and a lower one may exist. Moves between sites and conformers are taken to be faster than the step. One calculator jumped between all these structures, which is the likely cause of any warning on its trajectory's energy.", "known_errors": ["Against 15 barriers of small molecules on Ru, Rh, Ir and NiAl, derived from measurements (three are those of functionals that match molecular beams, one of them RPBE), the mean absolute error was 0.41 eV (46% of the mean size) in rev-vdW-DF2, 0.50 (55%) in r²SCAN+rVV10, 0.35 (39%) in optB88-vdW and 0.16 (18%) in RPBE. On average rev-vdW-DF2 put the 7 from the gas 0.56 eV (77%) too low, the 5 splittings on the surface 0.29 eV (31%) too low and the 3 recombinations 0.28 eV (22%) too high. In rev-vdW-DF2, 29 differences between them of over 0.2 eV (0.87 on average) were 58% off, and 86% had the right sign. So rev-vdW-DF2 missed our pass mark (0.2 eV and 25%, with differences under 50% off and 85% right in sign). RPBE met it. Trends between faces are barely tested. No measured case had a halogen, a precursor or a large ligand, or was on Mo or a silicide.", "A random 162 steps were searched again on PET-MAD alone, about three times as hard and from another seed. In rev-vdW-DF2 its top was over 0.1 eV lower (about 14% of a typical barrier) in 24, and that much higher in 11. Only 10 of the lower ones were converged saddles that lead to the products, and those were at most 0.5 eV lower.", "As a test of the program alone, VASP made r²SCAN+rVV10 single points on the same structures for 1099 steps of smaller fragments without spin. Its barriers differed from our DFT code's by a mean 0.004 eV (0.6% of their mean size), and by at most 0.03."], "outcome": "The top is a saddle that was converged on DFT's forces, with a negative curvature along its mode. DFT relaxations from its two sides gave the structures before and after it. Those could stop at 0.05 eV/Å, so either may be a shelf and no true minimum.", "top_above_the_reactants_eV": {"rev-vdW-DF2": 0.08, "r²SCAN+rVV10": 0.26, "optB88-vdW": 0.12, "RPBE": 0.28, "range": "0.20 eV, 108% of their mean size (0.18 eV without RPBE)"}, "top_above_the_free_molecule_eV": {"rev-vdW-DF2": -0.42, "r²SCAN+rVV10": -0.24, "optB88-vdW": -0.49, "RPBE": 0.65, "range": "1.14 eV, 253% of their mean size (0.25 eV without RPBE)", "signs": "differ, but only by RPBE's"}, "reaction_energy_eV": {"rev-vdW-DF2": -1.89, "r²SCAN+rVV10": -2.01, "optB88-vdW": -1.81, "RPBE": -1.4, "range": "0.61 eV, 34% of their mean size (0.20 eV without RPBE)", "signs": "agree"}, "rates": {"about": "By transition-state theory, at kT/h over the highest in free energy of the top and the two sides, with no tunnelling, diffusion or count of equivalent paths. Where two fragments meet, a constant is per site, and is to be multiplied by both coverages. The adsorbate's atoms vibrate harmonically on a rigid slab, with imaginary modes and those under 50 cm⁻¹ raised to that, which understates the entropy of what is loosely bound.", "°C": [200, 300, 400], "forward": {"rev-vdW-DF2_zero_point_change_to_the_top_eV": -0.02, "rev-vdW-DF2_prefactor_over_the_top_at_300_°C_per_s": "5.6e+12", "log10_rate_constant_per_s": {"rev-vdW-DF2": [12.2, 12.3, 12.4], "r²SCAN+rVV10": [10.2, 10.7, 11.0], "optB88-vdW": [11.7, 11.9, 12.1], "RPBE": [9.9, 10.5, 10.8], "range": [2.3, 1.8, 1.6], "range_without_RPBE": [2.0, 1.6, 1.4]}}, "backward": {"rev-vdW-DF2_zero_point_change_to_the_top_eV": -0.01, "rev-vdW-DF2_prefactor_over_the_top_at_300_°C_per_s": "4.5e+12", "log10_rate_constant_per_s": {"rev-vdW-DF2": [-8.1, -4.5, -1.9], "r²SCAN+rVV10": [-11.4, -7.2, -4.2], "optB88-vdW": [-7.7, -4.2, -1.6], "RPBE": [-5.2, -2.0, 0.2], "range": [6.2, 5.2, 4.4], "range_without_RPBE": [3.7, 3.0, 2.6]}}, "from_the_gas": {"about": "Of an ideal gas that is trapped at every collision, and then either leaves or takes this step, on 15 sites a nm².", "collisions_per_site_and_s_at_10_Pa": [4300.0, 3900.0, 3600.0], "log10_chance_per_collision": {"rev-vdW-DF2": [-0.2, -0.5, -0.8], "r²SCAN+rVV10": [-1.7, -1.9, -2.1], "optB88-vdW": [0.0, -0.2, -0.4], "RPBE": [-11.2, -9.8, -8.7], "range": [11.2, 9.6, 8.3], "range_without_RPBE": [1.7, 1.7, 1.7]}}}, "in_rev-vdW-DF2": {"apart": {"SiBr4*": "no bond to the slab", "Br*": "Br to 1 Si and 1 Zr", "SiBr3*": "Br to 1 Zr; Si to 1 Si"}, "along_the_path": {"before": {"eV_against_the_top_on_the_structures_mesh": -0.07, "parting_Si2–Br4_Å": 2.27, "bonded": "Br to 1 Zr"}, "top": {"eV_against_the_top_on_the_structures_mesh": 0.0, "parting_Si2–Br4_Å": 2.45, "bonded": "Br to 1 Zr; Br to 1 Si and 1 Zr"}, "after": {"eV_against_the_top_on_the_structures_mesh": -1.43, "parting_Si2–Br4_Å": 4.14, "bonded": "Br to 1 Zr; Si to 1 Si; Br to 1 Si and 1 Zr"}}, "at_the_top": {"bonds_to_the_slab_Å": {"Br1–Zr(s)": [3.24], "Br4–Si(s)": [2.81], "Br4–Zr(s)": [2.88]}, "own_bonds_Å": {"Br1–Si2": 2.3, "Si2–Br3": 2.24, "Si2–Br4": 2.45, "Si2–Br5": 2.25}, "bader_charge_e": -0.38, "bader_charges_e": {"Br1": -0.61, "Si2": 1.9, "Br3": -0.61, "Br4": -0.47, "Br5": -0.6}, "work_function_eV": {"clean": 4.95, "with_it": 4.9}, "d_band_centre_of_the_bonded_atoms_when_clean_eV": 1.31, "largest_move_of_a_slab_atom_Å": 0.2, "wavenumbers_cm-1": "36i 16 26 29 40 47 52 82 93 110 126 149 340 401 426", "structure_Å": "Br1 0.00 0.00 2.27; Si2 -1.47 -1.53 3.16; Br3 -0.62 -2.10 5.15; Br4 -1.19 -3.43 1.64; Br5 -3.46 -0.54 3.49; Zr(s) -0.27 -0.09 -0.96; Zr(s) -2.31 -3.17 -1.00; Si(s) -0.04 -4.75 -0.56"}}, "notes": ["SiBr4* is taken as it lands from the gas, with no full bond from its Si to the slab. A form with one may be much lower, and may be the one in which it lands on another face.", "In RPBE the reactant lies above the free molecule at this structure, so that method's rates here mean little."], "run_times": ["a search for a fragment's poses with the learned potential PET-MAD (59 atoms): 378 s on 16 vCPUs (Intel Xeon).", "a search for a step's saddles with the learned potential PET-MAD (59 atoms): 750 s on 16 vCPUs (AMD EPYC).", "rev-vdW-DF2 search for a saddle and its ends in our DFT code, with the learned potential PET-MAD choosing the steps, 2 runs (59 atoms): 305 to 886 s each on 16 vCPUs (AMD EPYC, Intel Xeon).", "rev-vdW-DF2 relaxation of a slab in our DFT code (54 atoms): 18 s on 16 vCPUs (AMD EPYC).", "rev-vdW-DF2 single point on a slab in our DFT code, with a search for lower electronic states, 3 runs (54 to 59 atoms): 10 to 330 s each on 16 vCPUs (AMD EPYC, Intel Xeon).", "r²SCAN+rVV10 single point on a slab in our DFT code, with a search for lower electronic states, 2 runs (54 to 59 atoms): 159 to 227 s each on 16 vCPUs (AMD EPYC, Intel Xeon).", "optB88-vdW single point on a slab in our DFT code, with a search for lower electronic states, 2 runs (54 to 59 atoms): 29 to 75 s each on 16 vCPUs (AMD EPYC, Intel Xeon).", "RPBE single point on a slab in our DFT code, with a search for lower electronic states, 2 runs (54 to 59 atoms): 22 to 42 s each on 16 vCPUs (AMD EPYC, Intel Xeon).", "searches for saddles and their ends with a learned potential, and not DFT (59 atoms): 5 s on one shared H100.", "rev-vdW-DF2 force constants of an adsorbate by finite differences in our DFT code (59 atoms): 205 s on 16 vCPUs (AMD EPYC)."]}